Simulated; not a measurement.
{"formula": "YAlO3", "space_group": "Pmc2_1", "property": "large polarons", "method": {"name": "r²SCAN, by Fröhlich's model and Feynman's solution of it, from the band masses, the Born charges and the vibrations at Γ", "program": "dft", "known_error": "In our tests on six simple semiconductors and halides, the electrons' coupling lay within 20% of the value that follows from measurements in five (listed by Devreese, arXiv:cond-mat/0004497) and was half of it in CuCl (whose measured phonon we took from memory), and holes, edges of d or f bands and compounds of Pb, Bi or Po weren't tested."}, "notes": ["Masses are in electron masses, at the polar phonons' energy from each band edge, and α is the Fröhlich coupling. The model leaves out short-range forces, which can trap a carrier whatever its α.", "Here k is in the reciprocal vectors of the cell that is given.", "The remaining notes are on the crystal's structure and ground state.", "The gap in r²SCAN is typically 20 to 30% too narrow, by our tests."], "caution": "The crystal's structure or ground state is in some doubt; see the notes after the results.", "structure": {"cell": {"a": 3.47, "b": 5.696, "c": 5.535}, "sites": [["Y", "2a", 0, 0.1615, 0], ["Al", "2b", 0.5, 0.3126, 0.4565], ["O", "2a", 0, 0.2378, 0.4056], ["O", "2b", 0.5, 0.0852, 0.7089], ["O", "2b", 0.5, 0.4131, 0.1129]], "relaxed_in": "r²SCAN", "starting_structure": "a calculated one from the Alexandria database"}, "values": {"electron_frohlich_coupling": null, "electron_polaron_binding_meV": null, "electron_polaron_mass_m_e": null, "hole_frohlich_coupling": null, "hole_polaron_binding_meV": null, "hole_polaron_mass_m_e": null, "mean_longitudinal_polar_phonon_meV": 78}, "ground_state": {"method": "r²SCAN", "program": "dft", "energy_above_hull_meV_per_atom": 79, "magnetic_order": "none"}, "notes_on_the_results": {"notes": ["ε∞ is 3.70 and ε₀ is 13.4, and 1/ε∞ − 1/ε₀, as a mean over directions, is 0.195. The longitudinal polar modes that screen most lie between 44 and 107 meV.", "Electrons, at the zone-boundary point k = (0, 0.5, 0): the conductivity mass is 0.89, and α uses ⟨√m⟩² = 1.1. Summed over the polar modes, α is 2.67, and with a mean phonon of 79 meV the length √(ħ/2mω) is 6.8 Å. The polaron is bound by 217 meV, and its mass is 1.7. With the band's anisotropy, the coupling is taken to add to the polaron's mass as α = 3.07 would in a round band. By direction and band, the masses run from about 0.56 to 5.6 or more, so one mass stands for them only roughly. None of these numbers for the electrons counts as a value, since in r²SCAN another valley at Γ, or a flat stretch of the band, lies within 0.05 eV of their edge, and the model leaves that out.", "Holes, at the zone-boundary point k = (0.5, 0.5, 0.5): the conductivity mass is 1.7, and α uses ⟨√m⟩² = 1.9, over 2 bands. Summed over the polar modes, α is 3.55, and with a mean phonon of 78 meV the length √(ħ/2mω) is 5.1 Å. The polaron is bound by 292 meV, and its mass is 4.3. The bands' mixing, which is left out, would make the polaron heavier. By direction and band, the masses run from about 0.77 to 3.9 or more, so one mass stands for them only roughly. So heavy a carrier, with so short a length, may really be a small polaron, which this model doesn't describe. None of these numbers for the holes counts as a value, since in r²SCAN another valley at Γ, or a flat stretch of the band, lies within 0.05 eV of their edge, and the model leaves that out.", "The remaining notes are on the crystal's structure and ground state.", "The crystal lies 79 meV per atom above another structure of this formula, one from the Materials Project in space group Pnma."]}, "run_times": {"this_property": ["r²SCAN DFPT Γ-point phonons, permittivity and Born charges with their ground state (10 atoms, 90 k-points, further k-points of its own for the field's response): 17 s on 16 vCPUs (Intel Xeon).", "r²SCAN single point with band energies, 4 runs (10 atoms, 90 k-points): from 8 s (bands at 4 k-points) to 17 s (bands at 56 k-points) on 4 vCPUs (Intel Xeon), summing to 47 s.", "Together these used 7.7 vCPU-minutes."]}}